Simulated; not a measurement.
{"formula": "Sc2CrFe5B2", "space_group": "P42_12", "property": "Bader charges", "method": {"name": "r²SCAN, with Bader's analysis of the density", "program": "our DFT code", "known_error": "In our tests on over 100 crystals, our DFT code's and VASP's mean charges of an element differed by 0.01 e in the median, and by about 0.3 e at most, in perchlorates, where our DFT code's match a calculation with all the electrons."}, "notes": ["Sites are numbered by element in the order of the structure's list, and are given only where an element's atoms differ by 0.05 e or more.", "A Bader charge is not an oxidation state: in a salt it's usually smaller, and in an alloy it also counts how the atoms share the space.", "Our own script averages the atoms' charges, and gives any maximum of the density on a bond between two like atoms of a non-metal or metalloid to those atoms.", "Electrons between the atoms, as in an electride, count as an atom's unless the density has a maximum there.", "The remaining notes are on the crystal's structure and ground state.", "r²SCAN puts the magnetic metals Cr, Fe and Co too low in energy beside many of their compounds, so one that has been made can seem unstable, most of all where that element is among its competing phases.", "r²SCAN can give a metal moments that are too large, or that the real one lacks, and can choose the wrong order."], "caution": "The crystal's structure or ground state is in some doubt; see the notes after the results.", "values": {"mean_charges_e": {"Sc": 1.49, "Cr": 0.23, "Fe": -0.25, "B": -0.97}, "charges_of_unlike_sites_e": {"Fe1": -0.16, "Fe2": -0.27}, "mean_basin_volumes_Å3": {"Sc": 10.0, "Cr": 13.1, "Fe": 13.5, "B": 10.1}}, "structure": {"cell": {"a": 9.035, "c": 2.966}, "sites": [["Sc", "4e", 0.1718, 0.1718, 0], ["Cr", "2c", 0, 0.5, 0.047], ["Fe", "2b", 0, 0, 0.5], ["Fe", "8g", 0.0677, 0.7179, 0.4879], ["B", "4e", 0.379, 0.379, 0]], "relaxed_in": "r²SCAN", "starting_structure": "a calculated one from the Alexandria database"}, "ground_state": {"method": "r²SCAN", "program": "our DFT code", "energy_above_hull_meV_per_atom": 219, "magnetic_order": "antiferromagnetic", "kind_of_order_is_decided_in_this_method": false}, "notes_on_the_results": {"notes": ["The remaining notes are on the crystal's structure and ground state.", "The crystal's relaxation began in space group P4/mbm with 20 atoms in the primitive cell, and didn't keep that symmetry.", "The magnetic order is undecided, since the lowest states are too close to rank with confidence."]}, "run_times": {"this_property": ["Our DFT code, r²SCAN single point with Bader charges (40 atoms, 180 k-points, spin-polarised): 8.9 min on 16 vCPUs (Intel Xeon)."]}}